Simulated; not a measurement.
{"material": "amorphous SiO₂/largely crystalline HfO₂ with an oxide layer of 50% Dy and 50% Ta", "family": "dipole layers between amorphous silica and largely crystalline hafnia", "design": {"dopant": "Ta", "codopant": "Dy", "share": 50}, "added_cations_1e14_per_cm2": {"Dy": 3.63, "Ta": 3.63}, "method": "Learned potentials made this structure. NEP89 quenched the two films, and PET-MAD relaxed them, and then, with every mass set to 25 u, melted the middle of the stack at 5000 K, held it at 3200 K for 4.5 ps, cooled it to 1400 K in 9 ps and then to 100 K, and relaxed it. r²SCAN in our DFT code at 500 eV (PAW, Γ point, dipole correction) then relaxed it for up to 12 steps, towards 0.12 eV/Å. Atoms tagged 0 stayed where the potentials put them, and those tagged 2 moved as one body. The undoped stacks' and crystalline oxides' values were calculated beforehand in our DFT code, with the same PAW files. A threshold shift is the vacuum step of a blank, which is the same stack with a layer of HfO₂, less this stack's. The learned potential is poor for open 4f shells, so it melted Y in place of Dy, and only the DFT relaxation tells the two apart. There Dy is trivalent, with its 4f electrons held in the core, so their levels are left out of the gap.", "check_against_measurements": "This method missed its check: for six elements, differences between mean shifts were 0.32 V off, where 0.25 was allowed and predicting no change gives 0.44. That supports a large change's direction, and not its size. The other quantities are unchecked. Measured with Dy alone, in other stacks: about −0.25 V from a 1 nm cap, of which an unknown share reached the interface (Van Elshocht et al., Journal of Vacuum Science and Technology B 27, 209, 2009).", "limits": "There is no silicon channel, gate metal or fixed charge, and the layer was put at the interface by hand. The potentials have no explicit long-range electrostatics. PET-MAD's energies favour large dipoles more than r²SCAN's do, so it probably exaggerates differences between layers. The slab's free faces can set its gap. The melt's height is fixed by an assumed volume for each oxide, which the added thickness mostly repeats.", "note": "This is one small glass. Its step scatters from glass to glass by 0.6 to 1.2 V, depending on the layer, so only the mean of many is a prediction. A state's shares are as our DFT code divides it among the atoms, and another division would give other shares.", "caution": "Some of these results are doubtful; see the notes after them.", "zero_of_the_shifts": "The blank only adds HfO₂ to HfO₂, which should shift nothing, yet its vacuum step lies 0.26 ± 0.05 V from that of the stack with no layer, for an unknown cause. So the zero of these shifts is unsure by about that much, and those from the blank were mostly more negative than the measured ones. This layer's mean shift is negative from the blank and positive from the stack with no layer, so the calculation doesn't show which way it moves a threshold.", "threshold_shift_of_all_cells_V": {"mean": -0.116, "standard_error": 0.074, "cells": 128, "mean_from_the_stack_with_no_layer": 0.149}, "r2SCAN": {"vacuum_step_hafnia_less_silica_eV": -1.816, "slab_gap_eV": 4.303, "highest_filled_state_shares": {"O": 0.95, "Si": 0.0, "Hf": 0.02, "Ta": 0.01, "Dy": 0.02}, "lowest_empty_state_shares": {"O": 0.38, "Si": 0.02, "Hf": 0.01, "Ta": 0.54, "Dy": 0.04}, "threshold_shift_V": -0.111, "largest_force_left_eV_per_angstrom": 0.091, "dopants": {"Dy": {"effective_coordination_number": 5.02, "oxygen_bond_angstrom": 2.261, "share_of_its_oxygens_on_Si": 0.12, "share_of_its_oxygens_on_Hf": 0.47}, "Ta": {"effective_coordination_number": 4.63, "oxygen_bond_angstrom": 1.909, "share_of_its_oxygens_on_Si": 0.42, "share_of_its_oxygens_on_Hf": 0.26}}, "Si_O_Si_bridges": 43, "oxygens_on_one_Si": 10, "O_O_bonds": 0}, "structure_from_the_learned_potentials": {"cell_angstrom": [10.5, 10.5, 30.0], "elements": "O O O O Si O O Si Si Si O O Si O O O O Si Si O O O O O Si Si O Si O O O O O Si Si Si O Si Si Si Si O O O O O O Si O O O O O O O O O O Si Si Si O O Si O O Si O O O Si O O O O O Hf O O Hf O O O O Hf O O O O O O O Hf O Hf O Hf O O Hf O O Hf Hf Hf Hf O Hf Hf O O Hf O O Hf O O O O O O Hf Hf O Hf O O O O O Hf Hf Hf O O Hf O Hf O O Hf O O O O O O Ta O O Ta O Dy Ta O Dy Dy O O O O O O O Dy O Ta O", "tags": "101101000001100010010001011001010111111110001101100101011110111010010001211112222122122111112211122211121112211212122121211121121212222212211222111111111111111111111111", "positions_angstrom": [[2.798, 7.157, 10.085], [8.428, 9.501, 7.64], [1.242, 2.551, 9.835], [2.567, 4.273, 15.817], [6.46, 1.243, 6.163], [6.309, 5.905, 15.652], [7.334, 5.438, 5.88], [0.918, 10.482, 6.677], [5.293, 10.36, 8.408], [8.407, 6.592, 6.338], [3.147, 2.494, 6.246], [0.812, 5.883, 13.759], [6.609, 8.122, 11.402], [2.041, 4.934, 6.216], [6.105, 4.55, 8.13], [6.341, 0.931, 7.756], [5.05, 10.372, 9.978], [0.314, 2.493, 8.49], [7.405, 8.448, 8.335], [1.778, 10.003, 10.295], [0.814, 1.424, 7.4], [8.409, 8.034, 5.508], [5.873, 8.886, 7.946], [4.638, 5.199, 10.309], [0.693, 5.272, 7.084], [4.982, 10.381, 11.598], [5.248, 1.397, 12.079], [3.574, 0.929, 6.291], [9.287, 2.164, 8.883], [5.43, 2.82, 9.939], [3.861, 0.274, 7.767], [3.597, 9.817, 12.149], [2.281, 0.068, 5.779], [0.503, 9.488, 9.46], [4.585, 8.035, 15.378], [1.457, 5.331, 12.401], [5.294, 3.913, 14.119], [1.228, 6.757, 9.811], [9.055, 1.314, 10.254], [6.894, 3.75, 13.721], [2.031, 10.167, 11.896], [7.872, 6.982, 7.831], [10.147, 10.115, 5.729], [5.003, 0.852, 5.493], [6.262, 9.542, 12.084], [0.185, 7.979, 9.893], [0.218, 3.897, 7.749], [6.29, 2.239, 11.174], [1.833, 1.261, 12.156], [9.927, 5.966, 6.313], [1.153, 6.205, 8.312], [5.155, 7.375, 11.371], [7.592, 0.254, 5.503], [3.547, 9.262, 15.091], [3.555, 4.084, 8.257], [7.488, 1.3, 10.599], [3.044, 5.802, 12.282], [6.966, 3.296, 12.184], [0.954, 2.414, 11.456], [6.264, 4.364, 6.498], [3.896, 6.421, 11.034], [9.711, 10.366, 9.928], [0.755, 5.768, 10.992], [4.898, 4.13, 9.17], [9.861, 2.013, 11.498], [6.743, 2.852, 6.048], [3.355, 4.049, 6.631], [1.323, 3.712, 12.325], [0.94, 9.397, 7.881], [4.732, 4.597, 5.943], [8.635, 9.6, 6.03], [7.356, 8.316, 9.973], [4.577, 9.548, 22.691], [2.789, 9.052, 18.686], [9.485, 4.694, 16.937], [5.732, 5.967, 18.767], [9.716, 4.349, 19.005], [7.346, 0.802, 24.451], [2.048, 9.546, 22.485], [0.806, 2.549, 24.074], [7.345, 7.804, 24.463], [8.32, 6.123, 18.828], [7.345, 4.297, 24.457], [4.902, 4.302, 24.5], [4.424, 0.873, 19.099], [4.902, 7.796, 24.502], [4.581, 2.551, 22.686], [8.439, 7.732, 20.886], [8.45, 0.944, 20.667], [8.484, 4.364, 20.841], [5.871, 4.321, 20.666], [3.192, 7.79, 20.811], [6.051, 2.549, 24.08], [9.824, 9.548, 22.694], [4.417, 4.311, 19.183], [1.32, 7.905, 16.239], [7.014, 2.615, 20.372], [4.904, 0.801, 24.502], [7.297, 6.057, 22.502], [6.049, 9.548, 24.083], [0.669, 4.286, 20.488], [3.165, 4.286, 20.848], [9.616, 0.633, 19.025], [0.8, 6.049, 24.076], [1.699, 2.547, 20.359], [1.718, 9.485, 20.377], [1.21, 0.059, 16.08], [3.463, 7.799, 22.971], [6.045, 6.05, 24.083], [0.3, 2.486, 18.617], [0.65, 0.772, 20.496], [8.71, 7.8, 22.985], [2.943, 2.75, 18.771], [7.295, 9.55, 22.498], [7.04, 6.034, 20.44], [4.58, 6.051, 22.683], [10.158, 4.303, 24.504], [8.023, 3.177, 18.679], [2.099, 7.802, 24.449], [5.933, 0.838, 20.651], [9.826, 6.052, 22.69], [1.798, 6.049, 20.353], [6.902, 9.571, 20.385], [3.16, 0.742, 20.68], [3.466, 4.3, 22.968], [5.909, 7.761, 20.573], [4.362, 7.992, 16.998], [2.052, 2.551, 22.485], [3.168, 5.991, 18.872], [2.099, 4.296, 24.442], [4.456, 7.696, 19.079], [3.468, 0.799, 22.968], [8.714, 4.301, 22.983], [10.159, 0.8, 24.503], [9.828, 2.553, 22.69], [0.804, 9.546, 24.075], [0.614, 7.784, 20.693], [8.716, 0.8, 22.98], [2.099, 0.797, 24.439], [0.198, 2.641, 15.385], [9.639, 7.78, 19.278], [2.05, 6.055, 22.489], [10.157, 7.797, 24.507], [7.301, 2.555, 22.496], [9.03, 7.399, 15.113], [7.764, 5.103, 13.781], [0.384, 6.152, 18.757], [7.43, 6.911, 14.34], [3.913, 6.625, 14.867], [5.503, 2.532, 18.908], [4.344, 4.874, 15.439], [1.102, 9.272, 12.826], [7.24, 4.81, 17.247], [2.53, 9.37, 16.73], [9.224, 0.253, 14.405], [0.625, 5.726, 15.859], [1.854, 2.2, 16.8], [4.949, 4.212, 17.059], [8.959, 1.041, 17.131], [0.272, 9.469, 18.788], [5.385, 9.594, 18.942], [7.563, 7.411, 12.501], [3.426, 0.628, 17.274], [7.55, 2.794, 14.887], [0.097, 9.081, 14.632], [8.294, 9.428, 18.936], [9.103, 1.742, 15.435], [6.054, 8.249, 14.744]]}, "structure_after_r2SCAN": {"cell_angstrom": [10.5, 10.5, 30.0], "elements": "O O O O Si O O Si Si Si O O Si O O O O Si Si O O O O O Si Si O Si O O O O O Si Si Si O Si Si Si Si O O O O O O Si O O O O O O O O O O Si Si Si O O Si O O Si O O O Si O O O O O Hf O O Hf O O O O Hf O O O O O O O Hf O Hf O Hf O O Hf O O Hf Hf Hf Hf O Hf Hf O O Hf O O Hf O O O O O O Hf Hf O Hf O O O O O Hf Hf Hf O O Hf O Hf O O Hf O O O O O O Ta O O Ta O Dy Ta O Dy Dy O O O O O O O Dy O Ta O", "tags": "101101000001100010010001011001010111111110001101100101011110111010010001211112222122122111112211122211121112211212122121211121121212222212211222111111111111111111111111", "positions_angstrom": [[2.846, 7.145, 10.087], [8.428, 9.501, 7.64], [1.249, 2.538, 9.831], [2.782, 4.301, 15.723], [6.46, 1.243, 6.163], [6.496, 5.886, 15.525], [7.334, 5.438, 5.88], [0.918, 10.482, 6.677], [5.293, 10.36, 8.408], [8.407, 6.592, 6.338], [3.147, 2.494, 6.246], [0.899, 5.878, 13.731], [6.65, 8.134, 11.394], [2.041, 4.934, 6.216], [6.105, 4.55, 8.13], [6.341, 0.931, 7.756], [5.08, 10.384, 9.981], [0.314, 2.493, 8.49], [7.405, 8.448, 8.335], [1.854, 10.017, 10.246], [0.814, 1.424, 7.4], [8.409, 8.034, 5.508], [5.873, 8.886, 7.946], [4.691, 5.205, 10.309], [0.693, 5.272, 7.084], [5.045, 10.409, 11.598], [5.333, 1.422, 12.078], [3.574, 0.929, 6.291], [9.287, 2.164, 8.883], [5.425, 2.801, 9.911], [3.861, 0.274, 7.767], [3.658, 9.858, 12.144], [2.281, 0.068, 5.779], [0.55, 9.488, 9.464], [4.809, 8.044, 15.265], [1.524, 5.304, 12.377], [5.487, 3.89, 14.003], [1.273, 6.752, 9.808], [9.08, 1.302, 10.247], [7.084, 3.747, 13.582], [2.095, 10.156, 11.848], [7.872, 6.982, 7.831], [10.147, 10.115, 5.729], [5.003, 0.852, 5.493], [6.307, 9.547, 12.086], [0.247, 7.985, 9.922], [0.218, 3.897, 7.749], [6.342, 2.237, 11.11], [1.822, 1.229, 12.156], [9.927, 5.966, 6.313], [1.153, 6.205, 8.312], [5.203, 7.37, 11.407], [7.592, 0.254, 5.503], [3.768, 9.263, 14.968], [3.555, 4.084, 8.257], [7.507, 1.252, 10.556], [3.112, 5.765, 12.279], [7.086, 3.33, 12.031], [0.966, 2.396, 11.449], [6.264, 4.364, 6.498], [3.946, 6.418, 11.038], [9.765, 10.365, 9.939], [0.818, 5.748, 10.98], [4.898, 4.13, 9.17], [9.867, 2.019, 11.496], [6.743, 2.852, 6.048], [3.355, 4.049, 6.631], [1.377, 3.687, 12.31], [0.94, 9.397, 7.881], [4.732, 4.597, 5.943], [8.635, 9.6, 6.03], [7.374, 8.338, 9.962], [4.825, 9.564, 22.534], [3.046, 9.072, 18.558], [9.72, 4.678, 16.806], [5.988, 5.978, 18.622], [9.962, 4.346, 18.859], [7.594, 0.818, 24.294], [2.296, 9.562, 22.328], [1.054, 2.564, 23.916], [7.593, 7.82, 24.306], [8.57, 6.134, 18.666], [7.593, 4.313, 24.3], [5.15, 4.318, 24.342], [4.674, 0.885, 18.942], [5.15, 7.812, 24.345], [4.829, 2.566, 22.529], [8.695, 7.742, 20.725], [8.696, 0.956, 20.508], [8.735, 4.385, 20.688], [6.122, 4.336, 20.518], [3.439, 7.803, 20.663], [6.299, 2.565, 23.923], [10.072, 9.564, 22.537], [4.668, 4.32, 19.037], [1.544, 7.916, 16.158], [7.254, 2.624, 20.224], [5.152, 0.817, 24.345], [7.545, 6.073, 22.345], [6.297, 9.564, 23.926], [0.918, 4.299, 20.335], [3.411, 4.298, 20.694], [9.861, 0.641, 18.863], [1.048, 6.065, 23.919], [1.95, 2.558, 20.203], [1.96, 9.504, 20.226], [1.427, 0.064, 15.958], [3.711, 7.815, 22.814], [6.293, 6.066, 23.926], [0.562, 2.496, 18.464], [0.892, 0.79, 20.344], [8.958, 7.816, 22.827], [3.197, 2.762, 18.62], [7.543, 9.566, 22.341], [7.295, 6.053, 20.284], [4.828, 6.067, 22.526], [10.406, 4.318, 24.347], [8.268, 3.185, 18.539], [2.347, 7.818, 24.292], [6.172, 0.85, 20.507], [10.074, 6.068, 22.533], [2.047, 6.06, 20.195], [7.153, 9.588, 20.226], [3.407, 0.756, 20.528], [3.714, 4.316, 22.811], [6.161, 7.779, 20.426], [4.593, 8.001, 16.88], [2.3, 2.567, 22.328], [3.421, 6.004, 18.724], [2.347, 4.312, 24.285], [4.708, 7.716, 18.943], [3.716, 0.815, 22.811], [8.962, 4.317, 22.826], [10.407, 0.816, 24.345], [10.076, 2.568, 22.533], [1.052, 9.562, 23.918], [0.862, 7.794, 20.527], [8.964, 0.816, 22.823], [2.347, 0.813, 24.282], [0.413, 2.612, 15.247], [9.895, 7.792, 19.116], [2.298, 6.071, 22.332], [10.405, 7.813, 24.35], [7.549, 2.571, 22.339], [9.221, 7.406, 15.061], [7.93, 5.114, 13.645], [0.642, 6.154, 18.586], [7.642, 6.916, 14.247], [4.139, 6.639, 14.748], [5.758, 2.539, 18.762], [4.574, 4.883, 15.315], [1.202, 9.179, 12.726], [7.48, 4.816, 17.123], [2.76, 9.39, 16.602], [9.441, 0.228, 14.278], [0.896, 5.738, 15.827], [2.092, 2.212, 16.633], [5.18, 4.212, 16.932], [9.177, 1.052, 16.993], [0.525, 9.488, 18.631], [5.649, 9.61, 18.788], [7.687, 7.438, 12.425], [3.657, 0.64, 17.136], [7.776, 2.78, 14.709], [0.27, 9.046, 14.563], [8.549, 9.436, 18.786], [9.32, 1.727, 15.284], [6.294, 8.261, 14.686]]}, "notes_on_the_results": {"known_limit": "Where our DFT code holds a lanthanide's 4f shell in the core, it uses pslibrary's PAW files with an added f projector. That projector was set by agreement with VASP, so a repeat in VASP isn't wholly independent. "}, "run_times": ["melt and quench of 2 cells with the learned potential PET-MAD, 64 runs (168 atoms): 2,017 to 6,355 s each on 4 vCPUs (AMD EPYC, Intel Xeon).", "r²SCAN relaxation in our DFT code, 128 runs (168 atoms): 111 to 1,017 s each on 16 vCPUs (AMD EPYC, Intel Xeon).", "HSE06 single point in our DFT code, 4 runs (168 atoms): 610 to 1,222 s each on 16 vCPUs (AMD EPYC, Intel Xeon)."]}